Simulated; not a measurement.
{"formula": "CaSi(BO3)2", "space_group": "R-3", "property": "point defect", "of": {"defect": "Be on B's site"}, "method": {"name": "r²SCAN supercell at one k-point, searched from several starting structures in PBEsol, corrected for its size, and set against HSE06's band edges", "program": "VASP 6.6.1, with our DFT code for the band edges and the permittivity, and pydefect 0.10.1 for the correction", "known_error": "Twenty-four acceptors' levels were 0.26 eV from measured ones on average, and mostly too deep, and localised holes were up to 0.8 eV too deep; formation energies were 0.5 eV off for Schottky and Frenkel pairs, nearly all in halides, and a like calculation of neutral oxygen vacancies was 0.8 eV off."}, "notes": ["Charges from +3 to −1 were calculated, in a supercell of 110 atoms whose images lie 10.6 Å apart. There, at one mean-value k-point, away from Γ, VASP relaxed 18 defect structures with PBEsol, and then, with r²SCAN, the best at each charge that the defect held. A relaxation stops, often at its first step in the second functional, once it is predicted to gain under 4 meV more in the first or 8 meV in the second, and that gain is counted. One that runs out of steps may have up to 50 meV left. The size correction (after Kumagai and Oba) uses a static permittivity of 7.3 to 9.0 by axis.", "The remaining notes are on the crystal's structure and ground state.", "The gap in r²SCAN is typically 20 to 30% too narrow, by our tests."], "caution": "Some of these results are doubtful; see the notes after them.", "values": {"host_band_gap_eV": 7.85, "stable_charges": [2, 0, -1], "further_charges_may_be_stable": true, "transition_levels": [{"charges": "+2/0", "above_valence_band_eV": null, "below_conduction_band_eV": null}, {"charges": "0/-1", "above_valence_band_eV": 2.23, "below_conduction_band_eV": 5.63, "kind": "hole localised at the defect"}], "formation_energy_with_fermi_level_at_valence_band_top_eV": {"+2": 0.98, "+1": 1.61, "0": 2.06, "-1": 4.29}, "formation_energy_with_fermi_level_in_mid_gap_eV": 0.36, "growth_for_these_energies": {"favours_the_defect": "most", "chemical_potentials_from_elements_at_0_K_eV": {"Be": -4.87, "B": -4.98}, "in_equilibrium_with": ["the phases into which the crystal would decompose, in its place", "O₂ gas at 1000 K and 1 bar", "solid CaB₂O₄ from the Materials Project", "solid CaSi₂B₂O₈ from the Materials Project", "solid CaBeB₂O₅ from the Materials Project", "solid Ca₂BeSi₂O₇ from the Materials Project"]}, "unpaired_electrons": {"+2": 1, "0": 1, "-1": 0}, "capture_of_a_carrier": {"charge_before": 0, "captures": "electron", "zero_phonon_line_eV": 5.63, "relaxation_energy_eV": 1.43, "mean_phonon_energy_meV": 90, "huang_rhys_factor": 15.9, "classical_barrier_to_nonradiative_capture_eV": 3.09, "emission_peak_if_radiative_eV": 4.2, "emission_width_at_300_K_eV": 0.87}}, "structure": {"cell": {"a": 4.616, "c": 15.314}, "sites": [["Ca", "3a", 0, 0, 0], ["Si", "3b", 0, 0, 0.5], ["B", "6c", 0, 0, 0.2307], ["O", "18f", 0.0102, 0.4048, 0.9016]], "relaxed_in": "r²SCAN", "starting_structure": "a calculated one from the Open Quantum Materials Database"}, "ground_state": {"method": "r²SCAN", "program": "our DFT code", "energy_above_hull_meV_per_atom": 68, "magnetic_order": "none"}, "notes_on_the_results": {"notes": ["Aligned by the mean electrostatic potential, HSE06's valence-band top lies 0.89 eV below r²SCAN's, and its conduction-band bottom 0.22 eV above r²SCAN's, whose gap is 6.74 eV with the supercell's settings. Unless it is said below, a deep level stays put while those edges move, so its depth changes by that edge's shift.", "The level (+2/0) isn't settled, since if the localised hole comes out too deep, it comes out too near the valence band. The crossing (+2/−1) doesn't depend on that, and lies 1.10 eV above the valence-band top. At the level (0/−1) the hole is localised on a single O (one with 1 Be, 1 Ca and 1 Si neighbours). Its energy is taken from the orbital that it empties, in the distorted cell with that orbital filled, since r²SCAN would spread it out, and moves with the valence-band top from r²SCAN to HSE06.", "At a charge of −1, it has 3 O at 1.52 Å, where B had 3 O at 1.37 Å. At a charge of +2, with one unpaired electron and 80% of the atoms' spin on three O, it has 5 O at 1.53 to 1.82 Å, where B had 3 O at 1.37 Å, and lies 0.9 Å off the site, and one O atom has moved 0.8 Å off its site, and two O have formed a bond of 1.41 Å. At a charge of 0 the defect has the localised hole. 81% of its orbital is on one O. The O's bond to Be, of 1.52 Å, lengthens by 0.09 Å, its bond to Si, of 1.69 Å, lengthens by 0.11 Å, and its bond to Ca, of 2.29 Å, lengthens by 0.17 Å.", "These energies put the crystal 68 meV per atom above its competing phases of other formulas, so it is taken as level with them, which narrows the chemical potentials' range or fixes them.", "At a charge of 0 the defect can capture an electron from the conduction-band bottom, which frees 5.63 eV. The atoms then move, by 2.1 amu^½ Å in mass-weighted distance, and give 1.43 eV to phonons, so the emission peaks at 4.20 eV. Of that relaxation, 0.42 eV is the correction for the cell's size, mostly for the ions' polarisation beyond it. The motion and its forces are only those within the cell. By the forces that set off that motion, the phonons' mean energy is 90 meV, and so the Huang–Rhys factor is 16. That makes the band 0.84 eV wide at half its height in the cold, and 0.87 eV at 300 K. The two states' parabolas cross 3.1 eV up, which is the classical barrier to capture without light. Any error in HSE06's gap passes into these energies. Stiff modes rule the phonons' mean energy, so the Huang–Rhys factor is a lower bound. The electron is taken from its band's edge, though by this method it first traps itself in this crystal, by 1.11 eV, which would lower the zero-phonon line by as much. In our tests in GaN, this method's emission peaks were 0.15 to 0.9 eV too low.", "By this method a hole also traps itself in the perfect crystal, by 0.94 eV, so no more than the rest of its depth binds it to the defect.", "These numbers aren't settled, and are only for information. Counted from the valence-band top, the runs put the level (+2/0) at 0.54 eV.", "O₂ is taken as no richer than at 1000 K and 1 bar, and all else is at 0 K. With the Fermi level less than 3.57 eV below the conduction-band bottom its energy is below zero, so it would form until it had pushed the Fermi level back. No growth is in equilibrium with so unstable a crystal. Its own atoms' chemical potentials are on average 0.07 eV higher than those that are used, and one element's may be many times that, which would shift the formation energies, but not the levels.", "Only the nearest neighbours are listed, so longer bonds may be left out. HSE06 often makes so wide a gap too narrow, by a few tenths of an eV or, in the widest, by over 2 eV, so levels may lie further from one edge or both than is given, and one just inside the true gap may be missed. The edges' error also passes into the formation energies of charged states, and of those with a shallow or localised carrier."]}, "run_times": {"this_property": ["Our DFT code, r²SCAN single point (10 atoms, 100 k-points): 5 s on 4 vCPUs (AMD EPYC).", "Our DFT code, HSE06 single point with band energies (10 atoms, 4×4×4 k-mesh, bands at 2 k-points): 29 s on 16 vCPUs (AMD EPYC).", "Our DFT code, r²SCAN single point with band energies (10 atoms, 200 k-points, bands at 4 k-points): 9 s on 4 vCPUs (AMD EPYC).", "Our DFT code, r²SCAN DFPT Γ-point phonons, permittivity and Born charges with their ground state (10 atoms, 100 k-points, further k-points of its own for the field's response): 13 s on 16 vCPUs (AMD EPYC).", "pydefect, finite-size charge corrections, 25 runs: 2 to 3 s each on 4 vCPUs, summing to 60 s.", "Its runs, timed or not, include those on the perfect crystal, and any on an element, but not those behind its hull of competing phases."]}}